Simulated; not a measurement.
{"formula": "Cu3SbSe4", "space_group": "I-42m", "property": "the elastic constants, and the bulk, shear and Young's moduli", "method": {"name": "small strains, starting from the crystal as relaxed in r²SCAN", "program": "VASP 6.6.1", "run_in": "r²SCAN", "as_run": ["VASP strained the relaxed crystal, in r²SCAN."], "in_general": "The cell is strained slightly along each independent direction, its atoms are relaxed, and the elastic constants are read from the stresses, in the ground state's own method and magnetic order. The moduli are Hill's means for a dense polycrystal at 0 K. They say how a perfect crystal gives at first, and nothing of when it yields or breaks. Our DFT code, VASP or ABINIT gives the forces and stresses, and our own scripts fit the constants to them. Outside our DFT code they also relax the atoms, and they correct VASP's stress for its cutoff."}, "notes": ["VASP strained the relaxed crystal, in r²SCAN."], "values": {"bulk_modulus_in_GPa": 66, "shear_modulus_in_GPa": 24, "Young's_modulus_in_GPa": 64}, "structure": {"cell": {"a": 5.66, "c": 11.28}, "sites": [["Cu", "2a", 0, 0, 0], ["Cu", "4d", 0, 0.5, 0.25], ["Sb", "2b", 0, 0, 0.5], ["Se", "8i", 0.2332, 0.2332, 0.1339]], "relaxed_in": "r²SCAN", "starting_structure": "a measured one from the Crystallography Open Database"}, "notes_on_the_results": {"notes": ["Elastic constants in GPa (atoms relaxed under strains of about 2%, x along a and y in the plane of a and b): C₁₁ = 86.9, C₁₂ = 56.8, C₁₃ = 55.9, C₃₃ = 85.2, C₄₄ = 32.8, C₆₆ = 31.4.", "A polycrystal, by Hill's mean: bulk modulus 66.3 GPa, shear modulus 23.8 GPa, Young's modulus 63.7 GPa, Poisson's ratio 0.34."]}, "run_times": {"this_calculation": ["The learned potential PET-OMat, finite-difference Hessian to precondition DFT's relaxation, 4 runs (8 atoms): 10 to 11 s each on 4 vCPUs (Intel Xeon), summing to 42 s.", "VASP, r²SCAN relaxation in a fixed cell for the elastic constants, 4 runs (8 atoms, 12×12×12 k-mesh): from 15 min to 41 min (both of those: 4 steps) on 32 vCPUs, summing to 1.8 h.", "Together these used 58 vCPU-hours."]}}